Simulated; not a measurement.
{"formula": "In2Nb3F9", "space_group": "C2/m", "property": "relaxed structure and formation energy", "method": {"name": "r²SCAN", "program": "dft", "known_error": "On oxides and halides in our tests, it missed measured formation enthalpies by 0.07 eV per atom and volumes by 1% on average. Its competing phases and elements may have used any of our builds. Put on one zero, their energies agreed within 0.13 meV per atom in nine of ten, but about one magnetic run in fifty ended in another state."}, "notes": ["The hull is built from a list of measured and predicted phases of these elements, in the same method. Most of those were relaxed by a learned potential and then loosely by DFT, which in a few left the potential's cell as it was.", "In our tests the cohesive energies of 22 transition metals missed by 0.4 eV per atom on average, and a compound carries its elements' errors in proportion.", "A label such as Nb1 counts that element's sites, in the structure's order.", "The formation energy is relative to tetragonal In, bcc Nb and F₂ molecules.", "Our list of phases has no other structure of this formula, so none was compared.", "The gap of a halide in r²SCAN is typically 25 to 35% too narrow, by our tests."], "caution": "Some of these results are doubtful; see the notes after them.", "structure": {"cell": {"a": 10.106, "b": 13.072, "c": 7.924, "beta": 110.01}, "sites": [["In", "8j", 0.1104, 0.1439, 0.3646], ["Nb", "4i", 0.3906, 0, 0.1615], ["Nb", "8j", 0.1221, 0.3956, 0.1452], ["F", "4g", 0, 0.2743, 0], ["F", "4i", 0.2661, 0, 0.3287], ["F", "4i", 0.2342, 0, 0.6859], ["F", "8j", -0.0118, 0.3856, 0.6751], ["F", "8j", 0.2514, 0.1127, 1.015], ["F", "8j", 0.2494, 0.2845, 0.3301]], "relaxed_in": "r²SCAN", "before_relaxation": {"source": "a calculated one from the Alexandria database", "space_group": "C2/m", "cell": {"a": 9.659, "b": 14.139, "c": 8.341, "beta": 111.18}, "sites": [["In", "8j", 0.1019, 0.1515, 0.3466], ["Nb", "4i", 0.3622, 0, 0.127], ["Nb", "8j", 0.1197, 0.4019, 0.1549], ["F", "4g", 0, 0.2879, 0], ["F", "4i", 0.2141, 0, 0.2661], ["F", "4i", 0.2385, 0, 0.6656], ["F", "8j", 0.0209, 0.3928, 0.7003], ["F", "8j", 0.2224, 0.1056, 0.9679], ["F", "8j", 0.2459, 0.2954, 0.3347]]}}, "values": {"formation_energy_eV_per_atom": -2.63, "energy_above_hull_meV_per_atom": 53, "cohesive_energy_eV_per_atom": 4.92, "band_gap_eV": 1.55, "gap_is_direct": false, "least_direct_gap_eV": 1.56, "density_g_per_cm3": 4.59, "volume_Å3_per_atom": 17.57, "magnetic_order": "none", "dimensions_of_bonding": 3, "is_polar": false, "nearest_neighbours_Å": {"Nb–F": 2.08, "In–F": 2.39}, "neighbours": {"In": "3 F (1 at 2.39 and 2 at 2.53 Å) [InF₃, with angles of 70, 98 and 102°]", "Nb1 and Nb2": "5 F at 2.08 to 2.15 Å and 4 Nb at 2.73 to 2.75 Å [NbF₅ square pyramid]", "F1, F3, F4 and F5": "2 Nb at 2.08 to 2.11 Å (81 to 82° apart)", "F2 and F6": "1 Nb at 2.12 to 2.15 Å and 2 In at 2.39 to 2.53 Å"}, "shortest_distances_of_other_pairs_Å": {"In–In": 3.59, "In–Nb": 3.74}, "lowest_mixture_of_other_formulas": [{"formula": "Nb2F5", "space_group": "Im-3m", "share_of_atoms": 0.643, "formation_energy_eV_per_atom": -3.022, "structure_is_from": "the Materials Project"}, {"formula": "InNbF6", "space_group": "R-3", "share_of_atoms": 0.245, "formation_energy_eV_per_atom": -3.024, "structure_is_from": "our own calculations"}, {"formula": "In", "share_of_atoms": 0.112}], "energy_above_that_mixture_meV_per_atom": 53}, "notes_on_the_results": {"notes": ["DFT reaches this structure both by itself and after a learned potential has taken the relaxation's first steps. No distortion of lower symmetry was looked for, except any that an order of spins or orbitals brings, so the crystal may be unstable against one.", "The crystal's relaxation moved far from the starting structure.", "Through its 3 F, In shares an edge with 1 In, and corners with 1 In (In–F–In 96°) and 3 Nb. Through its 5 F, each Nb shares corners with 2 In and 4 Nb (Nb–F–Nb 81 to 82°).", "No moments survive from a start with parallel spins.", "The band gap is indirect, from Γ to the zone-boundary point k = (0, 1, 0). The least direct gap lies at the zone-boundary point k = (0, 1, 0). Here k is in the reciprocal axes of the conventional cell."]}, "run_times": {"relaxation_and_ground_state": ["The learned potential PET-MAD, first guess at the structure, which DFT may not use (28 atoms): 16 s on 4 vCPUs (AMD EPYC).", "r²SCAN single point, 2 runs (28 atoms, 3×3×3 k-mesh, spin-polarised): 10 to 13 s each on 16 vCPUs (AMD EPYC).", "r²SCAN relaxation, 4 runs (28 atoms): from 8 s (12 k-points, 2 steps) to 20 s (3×3×3 k-mesh, 9 steps) on 16 vCPUs (AMD EPYC), summing to 60 s.", "r²SCAN single point with band energies, 2 runs (28 atoms, 3×3×3 k-mesh): 11 s (bands at 10 k-points) and 19 s (bands at 67 k-points) on 16 vCPUs (AMD EPYC).", "Together these used 31 vCPU-minutes."]}}